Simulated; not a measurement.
{"formula": "Ce3Au3Sb4", "space_group": "I-43d", "property": "electric field gradients and quadrupole couplings", "method": {"name": "r²SCAN+rVV10", "program": "dft", "known_error": "These runs use the DFT code's usual PAW data, as the ground state did."}, "notes": ["The gradients are for atoms at rest. Vzz is the tensor's principal value of largest size. A coupling is the size of eQVzz/h, for the isotope's tabulated quadrupole moment Q (Stone, IAEA, INDC(NDS)-0833, 2021).", "Spin–orbit coupling is left out, which can move the gradients at and beside Ce, Au and Sb. In our tests it moved some heavy elements' by next to nothing, and Bi's in Bi₂Se₃ by over half.", "The remaining notes are on the crystal's structure and ground state.", "r²SCAN leaves the 4f electron of trivalent Ce at the Fermi level, which can make an insulator a metal. A partly filled 4f shell has several states in r²SCAN, and a calculation can end in one that is up to 0.1 eV per atom above the lowest.", "In our tests on intermetallic compounds and pnictides of trivalent Ce, HSE06 narrowed the gap in over a third, and widened it in most others. So the gap in r²SCAN+rVV10 can be too wide as well as too narrow.", "r²SCAN+rVV10 can choose the wrong magnetic order, or give one to a crystal that really has none."], "caution": "The crystal's structure or ground state is in some doubt; see the notes after the results.", "values": {"sites": {"Ce": {"Vzz_1e21_V_per_m2": null}, "Au": {"Vzz_1e21_V_per_m2": -2.31, "asymmetry": 0.36, "isotope": "197Au", "quadrupole_coupling_size_MHz": 30.6, "highest_NQR_line_MHz": 15.6}, "Sb": {"Vzz_1e21_V_per_m2": -23.6, "asymmetry": 0.01, "isotope": "121Sb", "quadrupole_coupling_size_MHz": 310, "highest_NQR_line_MHz": 93.0}}}, "structure": {"cell": {"a": 10.081}, "sites": [["Ce", "12a", 0.375, 0, 0.25], ["Au", "12b", 0.875, 0, 0.25], ["Sb", "16c", 0.0854, 0.0854, 0.0854]], "relaxed_in": "r²SCAN+rVV10", "starting_structure": "a calculated one from the Open Quantum Materials Database"}, "ground_state": {"method": "r²SCAN+rVV10", "program": "dft", "energy_above_hull_meV_per_atom": 0, "magnetic_order": "ferrimagnetic", "kind_of_order_is_decided_in_this_method": null}, "notes_on_the_results": {"notes": ["In 10²¹ V/m², Vzz comes out as +3.75 (asymmetry 0.10) at Ce. That isn't given as a value, since the f shell may be partly filled, and this calculation can't be relied on for which of its orbitals are filled.", "By Löwdin's projections in the DFT code, Au's d orbitals hold 9.57 electrons, and dxy + dx²−y² − (dxz + dyz)/2 − dz² is +0.01, with z along the axis of Vzz. These counts move charge from anions to cations, so they compare only between sites with like neighbours, and to about 0.03 electron. A positive imbalance makes Vzz more positive, but uneven p orbitals, which aren't counted, often outweigh it.", "The gradient at Au is less sure than the known error says. Those of linear gold(I) were 11 to 38% too small, and those of square-planar gold(III) up to 1.9 mm/s off, most of all where the measured one is near zero.", "The gradients are those of the magnetic state, whose order, uneven filling of the orbitals or slight distortion can give a site a gradient or an asymmetry that the structure's symmetry forbids. Where it makes a site's atoms differ, the largest is given. Vzz runs from −2.31 to −2.17 at Au. An NQR line leaves out the hyperfine field of that order, which would split it.", "The remaining notes are on the crystal's structure and ground state.", "The magnetic order is undecided, since the states that were compared may fill their orbitals differently.", "The ground state's band edges weren't searched for again with spin–orbit coupling, so its gap with that may be too wide.", "We don't give a verdict on whether the magnetic order is decided, which is in doubt."]}, "run_times": {"this_property": ["r²SCAN+rVV10 single point with electric field gradients (20 atoms, 128 k-points, spin-polarised): 7.4 min on 16 vCPUs (Intel Xeon).", "r²SCAN+rVV10 single point, with its SCF unconverged (20 atoms, 128 k-points, spin-polarised): 19 min on 16 vCPUs (AMD EPYC).", "r²SCAN+rVV10 single point (20 atoms, 128 k-points, spin-polarised): 48 min on 32 vCPUs (AMD EPYC).", "Together these used 33 vCPU-hours."]}}